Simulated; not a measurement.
{"formula": "NbCr2", "space_group": "Fd-3m", "property": "relaxed structure and ground state", "method": {"name": "r²SCAN+rVV10", "program": "dft", "in_general": "The crystal is relaxed with density functional theory in a plane-wave PAW code, using r²SCAN+rVV10, with spin. That is r²SCAN, a meta-GGA functional, with the nonlocal rVV10 term for dispersion forces. DFT starts from a learned potential's guess (PET-MAD or PET-OMat) where that lies near the starting structure, and from the starting structure too where the guess goes far. A few collinear magnetic orders are tried wherever a moment survives, and the relaxation keeps the starting symmetry unless such an order lowers it. All this is at 0 K, for perfectly ordered crystals, without zero-point energy, spin–orbit coupling or a Hubbard U.", "caveats": ["r²SCAN puts the magnetic metals Cr, Fe and Co too low in energy beside many of their compounds, so one that has been made can seem unstable, most of all where that element is among its competing phases. In our tests, the formation energies of CoSb, Co₂P, Zr₂Co, HfCo₂, FeGe, FeSi and Cr₃Si lay about 0.1 to 0.2 eV per atom above measured ones, but those of Pt's alloys with Cr or Fe (CrPt₃, FePt, FePt₃ and Fe₃Pt) lay about as far below."]}, "notes": ["r²SCAN puts the magnetic metals Cr, Fe and Co too low in energy beside many of their compounds, so one that has been made can seem unstable, most of all where that element is among its competing phases. In our tests, the formation energies of CoSb, Co₂P, Zr₂Co, HfCo₂, FeGe, FeSi and Cr₃Si lay about 0.1 to 0.2 eV per atom above measured ones, but those of Pt's alloys with Cr or Fe (CrPt₃, FePt, FePt₃ and Fe₃Pt) lay about as far below."], "structure": {"origin_choice": 2, "cell": {"a": 6.898}, "sites": [["Nb", "8a", 0.125, 0.125, 0.125], ["Cr", "16d", 0.5, 0.5, 0.5]], "relaxed_in": "r²SCAN+rVV10", "starting_structure": "a measured one from the Crystallography Open Database", "before_relaxation": {"space_group": "Fd-3m", "origin_choice": 2, "cell": {"a": 6.974}, "sites": [["Nb", "8a", 0.125, 0.125, 0.125], ["Cr", "16d", 0.5, 0.5, 0.5]]}}, "values": {"volume_Å3_per_atom": 13.68, "density_g_per_cm3": 7.97, "formation_energy_eV_per_atom": 0.139, "cohesive_energy_eV_per_atom": 4.62, "band_gap_eV": 0.0, "magnetic_order": "none"}, "measured": ["Measured at an unlisted temperature: a = 6.974 Å (Izvestiya Akademii Nauk SSSR, Neorganicheskie Materialy 1, 2205, 1965; COD 1524739). The relaxed volume is 3.2% smaller."], "notes_on_the_results": {"notes": ["Relaxed NbCr₂: space group Fd-3m, 6 atoms in the primitive cell, 13.68 Å³ per atom, 7.97 g/cm³", "Neighbours: Nb has 12 Cr at 2.86 Å and 4 Nb at 2.99 Å. Cr has 6 Cr at 2.44 Å and 6 Nb at 2.86 Å [icosahedron].", "Formation energy: 0.139 eV per atom, from bcc Nb (space group Im-3m) and antiferromagnetic bcc Cr (space group Im-3m).", "Cohesive energy: 4.62 eV per atom, from free atoms. The elements' own are Nb 6.77, Cr 3.75. The calculated values leave out spin–orbit coupling, which lowers the cohesive energy of this crystal by 0.03 eV per atom, to 4.59. That estimate has only the changes in the elements' own cohesive energies.", "Magnetism: no moments. No lower state came from starting with parallel or opposed spins.", "Band gap (r²SCAN+rVV10): none, so it is a metal. The density of states at the Fermi level, averaged over about 0.1 eV, is 0.98 per eV per atom."]}, "run_times": {"this_calculation": ["r²SCAN+rVV10 single point, 17 runs: from 2 s (6 atoms, 7×7×7 k-mesh, light settings) to 66 s (12 atoms, 216 k-points, spin-polarised, light settings) on 4 vCPUs, summing to 7.2 min.", "r²SCAN+rVV10 single point, 2 runs (12 atoms, 256 k-points, spin-polarised, light settings): 17 to 50 s each on 16 vCPUs.", "r²SCAN+rVV10 relaxation (6 atoms, 8×8×8 k-mesh, 4 steps): 22 s on 4 vCPUs (Intel Xeon).", "r²SCAN+rVV10 relaxation, 4 runs (12 atoms, spin-polarised): from 99 s (242 k-points, 9 steps) to 6.7 min (192 k-points, 10 steps) on 16 vCPUs (AMD EPYC), summing to 18 min.", "r²SCAN+rVV10 single point with band energies (6 atoms, 8×8×8 k-mesh, bands at 108 k-points): 8 s on 4 vCPUs (Intel Xeon).", "Together these used 5.5 vCPU-hours."]}}